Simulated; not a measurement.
{"formula": "Li2Se", "space_group": "Fm-3m", "property": "surface energy and band edges", "of": {"face": "(1 1 0)", "termination": "half a plane of Li2Se, with Li2Se at 2.12 Å beneath it as cut"}, "method": {"name": "r²SCAN on a slab, with HSE06 for the band edges that are marked so", "program": "dft", "known_error": "In our tests on ten faces, ionisation energies were on average 0.4 eV off in HSE06 and 0.8 in r²SCAN, and up to 1.1 and 1.7 too low (MgO), and seven faces' affinities 0.3 and 0.4 eV off on average, and up to 0.9 and 1.2; the surface energy is untested."}, "notes": ["The cut leaves half of one plane on each side, and a face that ends in a whole plane can have very different values.", "The cut breaks 15.8 Li–Se (2.59 Å) bonds per nm², for the two new faces together.", "The slab is bare and stoichiometric. A learned potential (PET-OMat) chose its cut and starting positions, from which r²SCAN relaxed it, with its middle held. A reconstruction may have been missed.", "The remaining notes are on the crystal's structure and ground state.", "The gap in r²SCAN is typically 20 to 30% too narrow, by our tests."], "caution": "The crystal's structure or ground state is in some doubt; see the notes after the results.", "values": {"surface_energy_J_per_m2": 0.45, "ionisation_energy_eV": 5.38, "electron_affinity_eV": 1.9, "ionisation_energy_hse06_eV": 5.68, "electron_affinity_hse06_eV": 1.87, "gap_at_face_eV": 3.48, "tensile_surface_stress_averaged_over_directions_N_per_m": 0.1, "outer_atoms_move_out_from_slab_middle_A": {"Li": -0.12, "Se": -0.03}}, "structure": {"cell": {"a": 5.985}, "sites": [["Li", "8c", 0.25, 0.25, 0.25], ["Se", "4a", 0, 0, 0]], "relaxed_in": "r²SCAN", "starting_structure": "a measured one from the Crystallography Open Database", "slab": {"atoms": 60, "thickness_A": 21.2, "surface_cell": {"a": 4.23, "b": 11.97, "gamma": 90.0}}}, "ground_state": {"method": "r²SCAN", "program": "dft", "energy_above_hull_meV_per_atom": 0, "magnetic_order": "none"}, "notes_on_the_results": {"notes": ["Another cut of this face gives 0.49 J/m².", "The remaining notes are on the crystal's structure and ground state.", "Learned potentials relaxed some other structures of this formula and put them higher, and DFT didn't calculate them, so one may still be lower."]}, "run_times": {"this_property": ["The learned potential PET-OMat, first guess at the structure, which DFT may not use (3 atoms): 8 s on 4 vCPUs (AMD EPYC).", "The learned potential PET-OMat, screening and relaxations of candidate slabs, 3 runs (at most 128 atoms): from 22 s (1 face) to 49 s (7 faces) on 16 vCPUs, summing to 1.9 min.", "r²SCAN relaxation in a fixed cell, 3 runs (cell with vacuum, 3 steps): from 7 s (15 atoms, 16 k-points) to 13 s (21 atoms, 12 k-points) on 4 vCPUs (AMD EPYC), summing to 29 s.", "r²SCAN relaxation in a fixed cell, 5 runs (cell with vacuum, 3 steps): from 11 s (30 atoms, 12 k-points) to 25 s (60 atoms, 8 k-points) on 16 vCPUs (AMD EPYC), summing to 82 s.", "r²SCAN single point, 12 runs: from 4 s (3 atoms, 175 k-points) to 24 s (30 atoms, 20 k-points, cell with vacuum) on 4 vCPUs (AMD EPYC), summing to 2.0 min.", "r²SCAN single point, 4 runs (cell with vacuum): from 9 s (30 atoms, 15 k-points) to 17 s (60 atoms, 10 k-points) on 16 vCPUs, summing to 52 s.", "r²SCAN single point with band energies, 4 runs (cell with vacuum): from 8 s (21 atoms, 25 k-points, bands at 16 k-points) to 51 s (60 atoms, 10 k-points, bands at 21 k-points) on 16 vCPUs (AMD EPYC), summing to 1.9 min.", "r²SCAN single point with band energies (3 atoms, 5×5×5 k-mesh, bands at 1 k-point): 3 s on 4 vCPUs (AMD EPYC).", "HSE06 single point with band energies (3 atoms, 5×5×5 k-mesh, bands at 2 k-points): 6 s on 16 vCPUs (AMD EPYC).", "HSE06 single point, 4 runs (cell with vacuum): from 11 s (21 atoms, 9 k-points) to 69 s (42 atoms, 6 k-points) on 16 vCPUs (AMD EPYC), summing to 2.2 min.", "Together these used 2.4 vCPU-hours.", "These runs were for 4 cuts of its faces together."]}}